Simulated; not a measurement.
{"formula": "Ca4TiSn3Si4O20", "space_group": "P-1", "property": "large polarons", "method": {"name": "r²SCAN, by Fröhlich's model and Feynman's solution of it, from the band masses, the Born charges and the vibrations at Γ", "program": "dft", "known_error": "In our tests on six simple semiconductors and halides, the electrons' coupling lay within 20% of the value that follows from measurements in five (listed by Devreese, arXiv:cond-mat/0004497) and was half of it in CuCl (whose measured phonon we took from memory), and holes, edges of d or f bands and compounds of Pb, Bi or Po weren't tested."}, "notes": ["Spin–orbit coupling is left out. Where an edge is made of the levels of Sn, other than s levels, it can change that carrier's mass severalfold, and the other values change with the mass.", "Masses are in electron masses, at the polar phonons' energy from each band edge, and α is the Fröhlich coupling. The model leaves out short-range forces, which can trap a carrier whatever its α.", "The remaining notes are on the crystal's structure and ground state.", "In a wide-gap oxide of Ti, V, Nb, Ta, Mo or W, the gap in r²SCAN is typically 0 to 15% below the measured edge of absorption, by our tests."], "values": {"electron_frohlich_coupling": 17.9, "electron_polaron_binding_meV": null, "electron_polaron_mass_m_e": null, "hole_frohlich_coupling": null, "hole_polaron_binding_meV": null, "hole_polaron_mass_m_e": null, "mean_longitudinal_polar_phonon_meV": 59}, "structure": {"cell": {"a": 6.658, "b": 7.944, "c": 7.902, "alpha": 67.85, "beta": 86.32, "gamma": 86.91}, "sites": [["Ca", "2i", 0.1036, 0.5569, 0.223], ["Ca", "2i", 0.373, 0.9601, 0.2853], ["Ti", "1a", 0, 0, 0], ["Sn", "1h", 0.5, 0.5, 0.5], ["Sn", "2i", 0.2491, 0.7506, 0.7521], ["Si", "2i", 0.1252, 0.1924, 0.5571], ["Si", "2i", 0.3745, 0.3048, 0.9438], ["O", "2i", 0.03, 0.2343, 0.3591], ["O", "2i", 0.0423, 0.8577, 0.2705], ["O", "2i", 0.1196, 0.8013, 0.9593], ["O", "2i", 0.2071, 0.473, 0.9015], ["O", "2i", 0.2135, 0.3899, 0.5326], ["O", "2i", 0.2704, 0.1128, 0.9724], ["O", "2i", 0.2952, 0.0277, 0.5956], ["O", "2i", 0.3768, 0.7119, 0.5386], ["O", "2i", 0.4508, 0.6505, 0.2225], ["O", "2i", 0.472, 0.264, 0.14]], "relaxed_in": "r²SCAN", "starting_structure": "a calculated one from the Materials Project"}, "ground_state": {"method": "r²SCAN", "program": "dft", "energy_above_hull_meV_per_atom": 1, "magnetic_order": "none"}, "notes_on_the_results": {"notes": ["ε∞ is 3.39 and ε₀ is 15.1, and 1/ε∞ − 1/ε₀, as a mean over directions, is 0.226. The longitudinal polar modes that screen most lie between 17 and 124 meV. One mean stands for them only roughly.", "Electrons: the conductivity mass is 22, and α uses ⟨√m⟩² = 23. Summed over the polar modes, α is 17.94, and with a mean phonon of 58 meV the length √(ħ/2mω) is 1.7 Å. The polaron is bound by 2160 meV, and its mass is 44000. The polaron's binding and mass count as no value, since so strongly coupled a carrier may well trap itself and hop, which a large polaron's model doesn't describe.", "Holes: the conductivity mass is 1.1, and α uses ⟨√m⟩² = 7.0. Summed over the polar modes, α is 9.65, and with a mean phonon of 59 meV the length √(ħ/2mω) is 3.0 Å. The polaron is bound by 753 meV, and its mass is 60. By direction and band, the masses run from about 1.4 to 61 or more, so one mass stands for them only roughly. The polaron's binding and mass are unsure, since so strongly coupled a carrier may well trap itself and hop, which a large polaron's model doesn't describe. None of these numbers for the holes counts as a value, since in some directions their band turns back short of the energy at which its mass is fitted, which can make the conductivity mass several times too light, and since in r²SCAN another valley, or a flat stretch of the band, lies within 0.05 eV of their edge, and the model leaves that out."]}, "run_times": {"this_property": ["r²SCAN DFPT Γ-point phonons, permittivity and Born charges with their ground state (32 atoms, 24 k-points, further k-points of its own for the field's response): 2.0 min on 16 vCPUs (Intel Xeon).", "r²SCAN single point with band energies, 3 runs (32 atoms, 24 k-points): from 15 s (bands at 15 k-points) to 32 s (bands at 189 k-points) on 16 vCPUs (Intel Xeon), summing to 64 s.", "Together these used 49 vCPU-minutes."]}}